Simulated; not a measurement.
{"formula": "NiTi2O2(PO4)2", "space_group": "P2_1/c", "property": "infrared spectrum", "method": {"name": "r²SCAN+U (U = 2.4 eV on Ni and 1.4 eV on Ti), from the harmonic vibrations at Γ and the Born charges, with those charges from Berry phases, and with the electronic permittivity in HSE06", "program": "dft", "known_error": "In our tests of r²SCAN on 200 measured infrared and Raman lines of 41 crystals, half of the frequencies were within 1.6% and nine in ten within 7%, soft ones worst, but no intensity was compared with a measurement; none of those tests was on a magnet."}, "notes": ["In our tests HSE06's electronic permittivity was 5% below the measured one in MnO, and 7 to 25% below PBEsol+U's in four oxides.", "By symmetry, the optical modes are 21Ag + 21Bg, seen in Raman spectra alone; and 23Au + 22Bu, seen in infrared spectra alone.", "Only a few kinds of bond are examined in naming a mode's motion, so it may also stretch others.", "The lines are at their harmonic, transverse frequencies. Stability away from Γ wasn't calculated. Intensities are areas, averaged over directions and for a mole of the formula as it's written. A relative one has the largest as 100, and is null where symmetry forbids the line. Brackets give the direction of the field that is absorbed. Only the main shares of the kinetic energy are given.", "The remaining notes are on the crystal's structure and ground state.", "A crystal with this formula and space group has been made, but this one began from another, predicted structure, and needn't have the same arrangement of atoms.", "In our tests on oxides of divalent Mn or Ni, the gap in r²SCAN with a U was mostly too narrow, by up to 1.8 eV.", "r²SCAN+U can choose the wrong magnetic order, or give one to a crystal that really has none."], "caution": "Some of these results are doubtful; see the notes after them.", "values": {"infrared_active_lines": 45, "strongest_line_cm-1": 658, "its_intensity_km_per_mol": 3657, "total_intensity_km_per_mol": 19385, "highest_polar_longitudinal_frequency_cm-1": 1220, "lines": [{"frequency_cm-1": 94, "symmetry": "Bg", "relative_intensity": null, "raman_active": true, "kinetic_energy": "O 93%", "motion": "turns PO₄ groups"}, {"frequency_cm-1": 113, "symmetry": "Au (∥ b)", "relative_intensity": 0, "raman_active": false, "kinetic_energy": "O 56%, Ti 22%, Ni 15%"}, {"frequency_cm-1": 123, "symmetry": "Ag", "relative_intensity": null, "raman_active": true, "kinetic_energy": "O 87%", "motion": "turns PO₄ groups"}, {"frequency_cm-1": 138, "symmetry": "Ag", "relative_intensity": null, "raman_active": true, "kinetic_energy": "O 50%, Ti 32%, P 18%"}, {"frequency_cm-1": 144, "symmetry": "Bg", "relative_intensity": null, "raman_active": true, "kinetic_energy": "O 46%, Ti 34%, P 20%"}, {"frequency_cm-1": 154, "symmetry": "Au (∥ b)", "relative_intensity": 0, "raman_active": false, "kinetic_energy": "O 36%, Ni 35%, Ti 16%"}, {"frequency_cm-1": 156, "symmetry": "Ag", "relative_intensity": null, "raman_active": true, "kinetic_energy": "O 51%, Ti 41%"}, {"frequency_cm-1": 160, "symmetry": "Bu (⊥ b)", "relative_intensity": 0, "raman_active": false, "kinetic_energy": "O 45%, Ti 33%, Ni 16%"}, {"frequency_cm-1": 163, "symmetry": "Au (∥ b)", "relative_intensity": 0, "raman_active": false, "kinetic_energy": "Ni 71%, O 17%"}, {"frequency_cm-1": 180, "symmetry": "Bu (⊥ b)", "relative_intensity": 0, "raman_active": false, "kinetic_energy": "Ni 62%, O 26%"}, {"frequency_cm-1": 183, "symmetry": "Bg", "relative_intensity": null, "raman_active": true, "kinetic_energy": "O 56%, Ti 29%"}, {"frequency_cm-1": 193, "symmetry": "Ag", "relative_intensity": null, "raman_active": true, "kinetic_energy": "O 50%, P 27%, Ti 22%", "motion": "shifts PO₄ groups"}, {"frequency_cm-1": 193, "symmetry": "Au (∥ b)", "relative_intensity": 0, "raman_active": false, "kinetic_energy": "O 44%, Ni 33%"}, {"frequency_cm-1": 201, "symmetry": "Bu (⊥ b)", "relative_intensity": 2, "raman_active": false, "kinetic_energy": "Ni 55%, O 39%"}, {"frequency_cm-1": 207, "symmetry": "Au (∥ b)", "relative_intensity": 0, "raman_active": false, "kinetic_energy": "O 72%, Ni 17%", "motion": "turns PO₄ groups"}, {"frequency_cm-1": 210, "symmetry": "Bg", "relative_intensity": null, "raman_active": true, "kinetic_energy": "O 75%"}, {"frequency_cm-1": 212, "symmetry": "Bu (⊥ b)", "relative_intensity": 14, "raman_active": false, "kinetic_energy": "O 64%, Ni 16%"}, {"frequency_cm-1": 220, "symmetry": "Bg", "relative_intensity": null, "raman_active": true, "kinetic_energy": "O 74%, P 19%"}, {"frequency_cm-1": 232, "symmetry": "Au (∥ b)", "relative_intensity": 0, "raman_active": false, "kinetic_energy": "O 55%, Ni 25%"}, {"frequency_cm-1": 242, "symmetry": "Ag", "relative_intensity": null, "raman_active": true, "kinetic_energy": "Ti 51%, O 42%"}, {"frequency_cm-1": 245, "symmetry": "Ag", "relative_intensity": null, "raman_active": true, "kinetic_energy": "O 68%, Ti 26%"}, {"frequency_cm-1": 248, "symmetry": "Bu (⊥ b)", "relative_intensity": 4, "raman_active": false, "kinetic_energy": "O 44%, Ti 34%, Ni 16%"}, {"frequency_cm-1": 253, "symmetry": "Au (∥ b)", "relative_intensity": 0, "raman_active": false, "kinetic_energy": "O 71%, Ni 20%"}, {"frequency_cm-1": 254, "symmetry": "Bu (⊥ b)", "relative_intensity": 3, "raman_active": false, "kinetic_energy": "O 59%, Ni 28%"}, {"frequency_cm-1": 267, "symmetry": "Bg", "relative_intensity": null, "raman_active": true, "kinetic_energy": "O 85%"}, {"frequency_cm-1": 271, "symmetry": "Ag", "relative_intensity": null, "raman_active": true, "kinetic_energy": "O 81%, Ti 18%"}, {"frequency_cm-1": 279, "symmetry": "Bu (⊥ b)", "relative_intensity": 0, "raman_active": false, "kinetic_energy": "O 54%, Ni 30%"}, {"frequency_cm-1": 300, "symmetry": "Au (∥ b)", "relative_intensity": 0, "raman_active": false, "kinetic_energy": "O 67%, Ni 19%"}, {"frequency_cm-1": 306, "symmetry": "Bg", "relative_intensity": null, "raman_active": true, "kinetic_energy": "O 60%, Ti 35%"}, {"frequency_cm-1": 307, "symmetry": "Ag", "relative_intensity": null, "raman_active": true, "kinetic_energy": "O 71%, P 20%"}, {"frequency_cm-1": 309, "symmetry": "Bu (⊥ b)", "relative_intensity": 7, "raman_active": false, "kinetic_energy": "O 62%, P 20%, Ti 18%"}, {"frequency_cm-1": 323, "symmetry": "Bu (⊥ b)", "relative_intensity": 8, "raman_active": false, "kinetic_energy": "O 71%, Ti 24%"}, {"frequency_cm-1": 327, "symmetry": "Au (∥ b)", "relative_intensity": 0, "raman_active": false, "kinetic_energy": "O 80%"}, {"frequency_cm-1": 329, "symmetry": "Bg", "relative_intensity": null, "raman_active": true, "kinetic_energy": "O 85%"}, {"frequency_cm-1": 335, "symmetry": "Bu (⊥ b)", "relative_intensity": 12, "raman_active": false, "kinetic_energy": "O 64%, Ni 20%"}, {"frequency_cm-1": 344, "symmetry": "Ag", "relative_intensity": null, "raman_active": true, "kinetic_energy": "O 89%"}, {"frequency_cm-1": 352, "symmetry": "Bg", "relative_intensity": null, "raman_active": true, "kinetic_energy": "O 68%, Ti 29%"}, {"frequency_cm-1": 353, "symmetry": "Bu (⊥ b)", "relative_intensity": 28, "raman_active": false, "kinetic_energy": "O 76%, Ti 21%"}, {"frequency_cm-1": 357, "symmetry": "Au (∥ b)", "relative_intensity": 0, "raman_active": false, "kinetic_energy": "O 71%, Ti 26%"}, {"frequency_cm-1": 360, "symmetry": "Au (∥ b)", "relative_intensity": 6, "raman_active": false, "kinetic_energy": "O 76%, Ni 19%"}, {"frequency_cm-1": 361, "symmetry": "Ag", "relative_intensity": null, "raman_active": true, "kinetic_energy": "O 81%"}, {"frequency_cm-1": 369, "symmetry": "Bg", "relative_intensity": null, "raman_active": true, "kinetic_energy": "O 57%, Ti 40%"}, {"frequency_cm-1": 371, "symmetry": "Bu (⊥ b)", "relative_intensity": 28, "raman_active": false, "kinetic_energy": "O 74%"}, {"frequency_cm-1": 391, "symmetry": "Ag", "relative_intensity": null, "raman_active": true, "kinetic_energy": "O 75%, Ti 25%"}, {"frequency_cm-1": 397, "symmetry": "Au (∥ b)", "relative_intensity": 33, "raman_active": false, "kinetic_energy": "Ti 52%, O 42%"}, {"frequency_cm-1": 400, "symmetry": "Ag", "relative_intensity": null, "raman_active": true, "kinetic_energy": "O 94%", "motion": "bends PO₄ groups"}, {"frequency_cm-1": 404, "symmetry": "Bu (⊥ b)", "relative_intensity": 6, "raman_active": false, "kinetic_energy": "O 90%"}, {"frequency_cm-1": 405, "symmetry": "Bg", "relative_intensity": null, "raman_active": true, "kinetic_energy": "O 72%, Ti 27%"}, {"frequency_cm-1": 414, "symmetry": "Au (∥ b)", "relative_intensity": 2, "raman_active": false, "kinetic_energy": "Ti 51%, O 38%"}, {"frequency_cm-1": 427, "symmetry": "Au (∥ b)", "relative_intensity": 4, "raman_active": false, "kinetic_energy": "O 93%", "motion": "bends PO₄ groups"}, {"frequency_cm-1": 435, "symmetry": "Bg", "relative_intensity": null, "raman_active": true, "kinetic_energy": "O 90%", "motion": "bends PO₄ groups"}, {"frequency_cm-1": 456, "symmetry": "Ag", "relative_intensity": null, "raman_active": true, "kinetic_energy": "O 96%", "motion": "bends PO₄ groups"}, {"frequency_cm-1": 460, "symmetry": "Au (∥ b)", "relative_intensity": 5, "raman_active": false, "kinetic_energy": "O 87%", "motion": "bends PO₄ groups"}, {"frequency_cm-1": 478, "symmetry": "Bu (⊥ b)", "relative_intensity": 9, "raman_active": false, "kinetic_energy": "O 85%", "motion": "bends PO₄ groups"}, {"frequency_cm-1": 483, "symmetry": "Bg", "relative_intensity": null, "raman_active": true, "kinetic_energy": "O 82%", "motion": "bends PO₄ groups"}, {"frequency_cm-1": 559, "symmetry": "Au (∥ b)", "relative_intensity": 2, "raman_active": false, "kinetic_energy": "O 64%, P 29%", "motion": "bends PO₄ groups"}, {"frequency_cm-1": 566, "symmetry": "Ag", "relative_intensity": null, "raman_active": true, "kinetic_energy": "O 70%, P 24%", "motion": "bends PO₄ groups"}, {"frequency_cm-1": 571, "symmetry": "Bg", "relative_intensity": null, "raman_active": true, "kinetic_energy": "O 64%, P 31%", "motion": "bends PO₄ groups"}, {"frequency_cm-1": 574, "symmetry": "Bu (⊥ b)", "relative_intensity": 7, "raman_active": false, "kinetic_energy": "O 66%, P 25%", "motion": "bends PO₄ groups"}, {"frequency_cm-1": 609, "symmetry": "Bu (⊥ b)", "relative_intensity": 2, "raman_active": false, "kinetic_energy": "O 56%, P 33%", "motion": "bends PO₄ groups"}, {"frequency_cm-1": 617, "symmetry": "Ag", "relative_intensity": null, "raman_active": true, "kinetic_energy": "O 60%, P 29%", "motion": "bends PO₄ groups"}, {"frequency_cm-1": 622, "symmetry": "Au (∥ b)", "relative_intensity": 0, "raman_active": false, "kinetic_energy": "O 59%, P 34%", "motion": "bends PO₄ groups"}, {"frequency_cm-1": 627, "symmetry": "Au (∥ b)", "relative_intensity": 2, "raman_active": false, "kinetic_energy": "O 67%, P 25%", "motion": "bends PO₄ groups"}, {"frequency_cm-1": 627, "symmetry": "Ag", "relative_intensity": null, "raman_active": true, "kinetic_energy": "O 68%, P 21%", "motion": "bends PO₄ groups"}, {"frequency_cm-1": 628, "symmetry": "Bu (⊥ b)", "relative_intensity": 3, "raman_active": false, "kinetic_energy": "O 68%, P 24%", "motion": "bends PO₄ groups"}, {"frequency_cm-1": 630, "symmetry": "Bg", "relative_intensity": null, "raman_active": true, "kinetic_energy": "O 67%, P 30%", "motion": "bends PO₄ groups"}, {"frequency_cm-1": 642, "symmetry": "Bg", "relative_intensity": null, "raman_active": true, "kinetic_energy": "O 66%, P 22%", "motion": "bends PO₄ groups"}, {"frequency_cm-1": 658, "symmetry": "Bu (⊥ b)", "relative_intensity": 100, "raman_active": false, "kinetic_energy": "O 85%", "motion": "stretches Ti–O"}, {"frequency_cm-1": 670, "symmetry": "Ag", "relative_intensity": null, "raman_active": true, "kinetic_energy": "O 85%", "motion": "stretches Ti–O"}, {"frequency_cm-1": 813, "symmetry": "Au (∥ b)", "relative_intensity": 0, "raman_active": false, "kinetic_energy": "O 76%, Ti 21%", "motion": "stretches Ti–O"}, {"frequency_cm-1": 824, "symmetry": "Bg", "relative_intensity": null, "raman_active": true, "kinetic_energy": "O 73%, Ti 21%", "motion": "stretches Ti–O"}, {"frequency_cm-1": 979, "symmetry": "Ag", "relative_intensity": null, "raman_active": true, "kinetic_energy": "O 62%, P 37%", "motion": "stretches P–O antisymmetrically"}, {"frequency_cm-1": 980, "symmetry": "Bu (⊥ b)", "relative_intensity": 47, "raman_active": false, "kinetic_energy": "O 66%, P 33%", "motion": "stretches P–O antisymmetrically"}, {"frequency_cm-1": 984, "symmetry": "Au (∥ b)", "relative_intensity": 45, "raman_active": false, "kinetic_energy": "O 66%, P 34%", "motion": "stretches P–O antisymmetrically"}, {"frequency_cm-1": 1004, "symmetry": "Bg", "relative_intensity": null, "raman_active": true, "kinetic_energy": "O 74%, P 25%", "motion": "stretches P–O"}, {"frequency_cm-1": 1009, "symmetry": "Ag", "relative_intensity": null, "raman_active": true, "kinetic_energy": "O 63%, P 36%", "motion": "stretches P–O antisymmetrically"}, {"frequency_cm-1": 1021, "symmetry": "Bg", "relative_intensity": null, "raman_active": true, "kinetic_energy": "O 76%, P 22%", "motion": "stretches P–O"}, {"frequency_cm-1": 1033, "symmetry": "Au (∥ b)", "relative_intensity": 2, "raman_active": false, "kinetic_energy": "O 60%, P 40%", "motion": "stretches P–O antisymmetrically"}, {"frequency_cm-1": 1035, "symmetry": "Bu (⊥ b)", "relative_intensity": 89, "raman_active": false, "kinetic_energy": "O 60%, P 39%", "motion": "stretches P–O antisymmetrically"}, {"frequency_cm-1": 1043, "symmetry": "Bu (⊥ b)", "relative_intensity": 14, "raman_active": false, "kinetic_energy": "O 95%", "motion": "stretches P–O"}, {"frequency_cm-1": 1046, "symmetry": "Au (∥ b)", "relative_intensity": 0, "raman_active": false, "kinetic_energy": "O 92%", "motion": "stretches P–O"}, {"frequency_cm-1": 1052, "symmetry": "Bg", "relative_intensity": null, "raman_active": true, "kinetic_energy": "O 62%, P 38%", "motion": "stretches P–O antisymmetrically"}, {"frequency_cm-1": 1055, "symmetry": "Ag", "relative_intensity": null, "raman_active": true, "kinetic_energy": "O 90%", "motion": "stretches P–O"}, {"frequency_cm-1": 1058, "symmetry": "Ag", "relative_intensity": null, "raman_active": true, "kinetic_energy": "O 66%, P 33%", "motion": "stretches P–O antisymmetrically"}, {"frequency_cm-1": 1106, "symmetry": "Au (∥ b)", "relative_intensity": 34, "raman_active": false, "kinetic_energy": "O 68%, P 32%", "motion": "stretches P–O antisymmetrically"}, {"frequency_cm-1": 1108, "symmetry": "Bg", "relative_intensity": null, "raman_active": true, "kinetic_energy": "O 73%, P 25%", "motion": "stretches P–O antisymmetrically"}, {"frequency_cm-1": 1137, "symmetry": "Bu (⊥ b)", "relative_intensity": 10, "raman_active": false, "kinetic_energy": "O 66%, P 34%", "motion": "stretches P–O antisymmetrically"}]}, "structure": {"cell": {"a": 6.464, "b": 7.334, "c": 7.293, "beta": 90.91}, "sites": [["Ni", "2a", 0, 0, 0], ["Ti", "4e", 0.2612, 0.2234, 0.3421], ["P", "4e", 0.2458, 0.6258, 0.1289], ["O", "4e", 0.0616, 0.743, 0.6263], ["O", "4e", 0.2239, 0.0016, 0.7965], ["O", "4e", 0.2249, 0.1623, 0.1119], ["O", "4e", 0.2474, 0.5119, 0.9528], ["O", "4e", 0.4446, 0.7374, 0.1434]], "relaxed_in": "r²SCAN+U (U = 2.4 eV on Ni and 1.4 eV on Ti)", "starting_structure": "a calculated one from the Alexandria database"}, "ground_state": {"method": "r²SCAN+U", "program": "dft", "energy_above_hull_meV_per_atom": 0, "magnetic_order": "ferromagnetic", "kind_of_order_is_decided_in_this_method": false}, "notes_on_the_results": {"notes": ["The second strongest line, at 1035 cm⁻¹, is 89% as strong as the strongest, so a small error could make them change places.", "The Born charges, as means over directions and each element's atoms, are 2.22 for Ni, 5.21 for Ti, 4.48 for P and −2.16 for O. A line's dipole needn't follow from the mean Born charges, since their principal values run from 4.20 to 6.60 for Ti and from −4.83 to −0.87 for O.", "The remaining notes are on the crystal's structure and ground state.", "The magnetic order is undecided, since the lowest states are too close to rank with confidence.", "The gap depends on the order: in r²SCAN+U and on the same k-points, another state, with opposed spins and no net moment, has a gap that is 0.08 eV wider."]}, "run_times": {"this_property": ["r²SCAN+U finite-difference Γ-point phonons with their ground state (30 atoms, 36 k-points, spin-polarised): 20 min on 16 vCPUs (Intel Xeon).", "r²SCAN+U single point with Berry-phase polarisation, 46 runs (30 atoms, 48 k-points, spin-polarised): 22 s to 3.0 min each on 16 vCPUs (Intel Xeon), summing to 40 min.", "HSE06 single point (30 atoms, 8 k-points, spin-polarised): 30 s on 16 vCPUs (Intel Xeon).", "HSE06 DFPT permittivity and Born charges with their ground state (30 atoms, 8 k-points, further k-points of its own for the field's response, spin-polarised): 13 min on 16 vCPUs (Intel Xeon).", "Together these used 20 vCPU-hours."]}}